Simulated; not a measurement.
{"formula": "Mn2GeO4", "space_group": "Imma", "property": "magnetic ground state among collinear orders", "method": {"name": "r²SCAN+U (U = 1.7 eV on Mn)", "program": "dft", "known_error": "On oxides and halides with a U in our tests, it told rightly whether a magnet has a net moment or is an antiferromagnet in 158 of 184, missed measured ordered moments by 0.3 μB on average, and gave an order to 10 of 11 that really have none. Its competing phases and elements may have used one too. Put on one zero, their energies agreed within 0.13 meV per atom in nine of ten, but about one magnetic run in fifty ended in another state."}, "notes": ["The moments are spins alone, and a site's is that within a sphere whose radius is about 0.4 of its atom's shortest bond.", "A label such as Mn1 counts that element's sites, in the structure's order.", "The measured crystal that matches it was made under high pressure, and may be only metastable at normal pressure.", "In our tests on oxides of divalent Mn or Ni, the gap in r²SCAN with a U was mostly too narrow, by up to 1.8 eV."], "caution": "Some of these results are doubtful; see the notes after them.", "structure": {"cell": {"a": 6.037, "b": 12.107, "c": 8.774}, "sites": [["Mn", "4a", 0, 0, 0], ["Mn", "4e", 0, 0.25, 0.0316], ["Mn", "8g", 0.25, 0.6285, 0.25], ["Ge", "8h", 0, 0.1192, 0.3836], ["O", "4e", 0, 0.25, 0.2801], ["O", "4e", 0, 0.25, 0.786], ["O", "8h", 0, 0.0084, 0.2537], ["O", "16j", 0.2415, 0.1233, 0.4959]], "relaxed_in": "r²SCAN+U (U = 1.7 eV on Mn)", "starting_structure": "a measured one from the Crystallography Open Database"}, "values": {"magnetic_order": "ferrimagnetic", "kind_of_order_is_decided_in_this_method": true, "net_moment_μB_per_formula_unit": 0.0, "site_moments_μB": {"Mn1": 4.22, "Mn2": -4.23, "Mn3": [4.19, -4.19], "O2": -0.03}, "list_of_orders": [{"order": "the ground state's order (spins opposed in all of the Mn3–Mn3 pairs at 2.99 Å, all at 3.02 Å, none at 4.25 Å and none of the Mn2–Mn2 pairs at 4.88 Å)", "energy_meV_per_magnetic_atom": -47}, {"order": "spins opposed in all of the Mn3–Mn3 pairs at 2.99 Å, half at 3.02 Å, half at 4.25 Å and half of the Mn2–Mn2 pairs at 4.88 Å", "energy_meV_per_magnetic_atom": -47}, {"order": "spins opposed in all of the Mn3–Mn3 pairs at 2.99 Å, none at 3.02 Å, all at 4.25 Å and all of the Mn2–Mn2 pairs at 4.88 Å", "energy_meV_per_magnetic_atom": -45}, {"order": "parallel spins", "energy_meV_per_magnetic_atom": 0}]}, "ground_state": {"method": "r²SCAN+U", "program": "dft", "energy_above_hull_meV_per_atom": 0}, "notes_on_the_results": {"notes": ["By their coarse meshes of k-points, the list's energies can be several meV off.", "Its opposed Mn moments are equal, as in an antiferromagnet, and it counts as ferrimagnetic only because no symmetry relates their sites. Spins are opposed in all of the Mn3–Mn3 pairs at 2.94 Å and in all at 3.02 Å. The pairs that O bridges at over 140° are Mn–O–Mn at 4.21 Å (163°), all parallel.", "This is the lowest state found from 39 collinear starts. The list's distances and energies, per Mn, are from rougher runs with fewer k-points, on the structure relaxed from parallel spins. With the two compared states relaxed and with the full k-points, this state lies 50 meV per Mn below parallel spins. In rougher runs, whose k-points may differ, another magnetic order has nearly the lowest one's energy, and a gap in r²SCAN+U that is about 0.5 eV wider. The list leaves out further states, from −45 up.", "In its magnetic order, a distortion shifts atoms by up to 0.02 Å, which is averaged out in the structure that is given."]}}